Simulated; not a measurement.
{"formula": "FeAl12", "space_group": "Im-3", "property": "orbital make-up of the electronic states", "method": {"name": "r²SCAN, with Löwdin's projections of the states", "program": "our DFT code", "known_error": "In our tests on 61 crystals, our DFT code and VASP agreed within 0.05 eV on a centre and 1 point on a share nine times in ten, but another choice of orbitals often changes a share by 10 to 60% of itself, and typically moves a centre by 0.1 eV, or by 0.3 for an early metal's d and 0.7 for a metal's p."}, "notes": ["Our DFT code projects the states on free atoms' orbitals, made orthogonal by Löwdin's method, and our own script averages over energy, so counts and shares are approximate.", "A shell's centre is the mean energy of the middle 80% of its filled states, over all its element's atoms, and its marks are the means around their 10% and 90% points. Its count includes its share of the bonds, so a formally empty shell has one too.", "Energies are from the Fermi level, and states are counted down to −12 eV, or −17 for Al 3p. A shell may have gaps between its marks, so its centre is a mean and needn't be a level. Weight in a distant band can pull a mark far out, and the centre too.", "Densities of states are of both spins, and are converged to about 5%, except beside narrow peaks and in dips. Those at the Fermi level are averaged over about 0.1 eV, so beside a steep edge they take in its tail.", "The rest of the states lies in shells that aren't named, such as most elements' outer s, or in no orbital, as between the atoms. Most metals' empty p shells aren't projected on, so their neighbours' counts and shares take in part of that weight.", "The remaining notes are on the crystal's structure and ground state.", "r²SCAN puts the magnetic metals Cr, Fe and Co too low in energy beside many of their compounds, so one that has been made can seem unstable, most of all where that element is among its competing phases.", "r²SCAN can give a metal moments that are too large, or that the real one lacks, and can choose the wrong order."], "structure": {"cell": {"a": 7.426}, "sites": [["Fe", "2a", 0, 0, 0], ["Al", "24g", 0, 0.1874, 0.3051]], "relaxed_in": "r²SCAN", "starting_structure": "a calculated one, made by putting other elements into a structure from the Materials Project or the Crystallography Open Database and relaxing it with the learned potential PET-OMat"}, "values": {"filled_shells": {"Fe 3d": {"electrons_per_atom": 7.1, "centre_eV": -2.33, "lower_mark_eV": -4.2, "upper_mark_eV": -0.9}, "Al 3p": {"electrons_per_atom": 2.1, "centre_eV": -4.38, "lower_mark_eV": -8.9, "upper_mark_eV": -1.0}}, "states_at_the_fermi_level_per_eV_per_atom": 0.21, "mean_states_per_eV_per_atom_in_ranges_from_the_fermi_level": {"−1.5 to 0 eV": 0.38, "−0.3 to 0 eV": 0.25, "0 to 0.3 eV": 0.31, "0 to 1.5 eV": 0.43}, "shares_at_the_fermi_level_percent": {"Al 3p": 56, "Fe 3d": 15, "the rest": 29}, "states_at_the_fermi_level_per_eV_per_atom_of_its_element": {"Fe 3d": 0.42, "Al 3p": 0.13}}, "ground_state": {"method": "r²SCAN", "program": "our DFT code", "energy_above_hull_meV_per_atom": 24, "magnetic_order": "antiferromagnetic"}, "notes_on_the_results": {"notes": ["Within 1.5 eV of the Fermi level the density of states, per eV and atom and averaged over about 0.1 eV, is highest (0.59) at the lower end of that range. Within 1.5 eV of the Fermi level it is lowest (0.21) at −0.05 eV."]}, "run_times": {"this_property": ["Our DFT code, r²SCAN single point with density of states (26 atoms, 5×5×5 k-mesh, 9×9×9 k-mesh for the density of states, spin-polarised): 20 s on 16 vCPUs (AMD EPYC)."]}}